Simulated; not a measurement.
{"formula": "TlCeTeS", "space_group": "R3m", "property": "relaxed structure and formation energy", "method": {"name": "r²SCAN+rVV10", "program": "our DFT code", "known_error": "On layered crystals in our tests, it missed measured formation enthalpies by 0.08 eV per atom and volumes by 1.9% on average. Its competing phases and elements may have used any of our builds. Put on one zero, their energies agreed within 0.13 meV per atom in nine of ten, but about one magnetic run in fifty ended in another state."}, "notes": ["A learned potential took the relaxation's first steps, and DFT finished it. No distortion of lower symmetry was looked for, except any that an order of spins or orbitals brings, so the crystal may be unstable against one.", "The values with spin–orbit coupling rest on a further run, with no atom moved and the spins started along c. All the others leave it out. In our tests on six compounds, our DFT code and VASP differed by 0.01 eV per atom on average in the coupling's effect on the formation energy.", "The hull is built from a list of measured and predicted phases of these elements, in the same method. Most of those were relaxed by a learned potential and then loosely by DFT, which in a few left the potential's cell as it was.", "Without spin–orbit coupling, which lowers free atoms of Tl, Pb, Bi and Po, the cohesive energy is too high.", "The formation energy is relative to hcp Tl, fcc Ce, trigonal Te and orthorhombic S₈.", "Our list of phases has no other structure of this formula, so none was compared.", "r²SCAN leaves the 4f electron of trivalent Ce at the Fermi level, which can make an insulator a metal. A partly filled 4f shell has several states in r²SCAN, and a calculation can end in one that is up to 0.1 eV per atom above the lowest.", "Its gap is called direct or indirect in the zone of the magnetic cell, which is twice as large as the crystal's primitive cell and folds its bands.", "r²SCAN+rVV10 can choose the wrong magnetic order, or give one to a crystal that really has none.", "The moment on Ce is the spin alone, without the orbital moment, which opposes the spin and is usually larger."], "caution": "Some of these results are doubtful; see the notes after them.", "structure": {"cell": {"a": 4.393, "c": 23.112}, "sites": [["Tl", "3a", 0, 0, 0], ["Ce", "3a", 0, 0, 0.488], ["Te", "3a", 0, 0, 0.2399], ["S", "3a", 0, 0, 0.7649]], "relaxed_in": "r²SCAN+rVV10", "before_relaxation": {"source": "a calculated one from the Open Quantum Materials Database", "space_group": "R3m", "cell": {"a": 4.444, "c": 23.563}, "sites": [["Tl", "3a", 0, 0, 0], ["Ce", "3a", 0, 0, 0.4891], ["Te", "3a", 0, 0, 0.241], ["S", "3a", 0, 0, 0.7662]]}}, "values": {"formation_energy_eV_per_atom": -1.45, "energy_above_hull_meV_per_atom": 61, "cohesive_energy_eV_per_atom": 4.52, "band_gap_eV": 0.87, "gap_is_direct": true, "least_direct_gap_eV": 0.87, "density_g_per_cm3": 6.5, "volume_Å3_per_atom": 32.19, "magnetic_order": "antiferromagnetic", "kind_of_order_is_decided_in_this_method": false, "net_moment_μB_per_formula_unit": 0.0, "formation_energy_with_spin_orbit_eV_per_atom": -1.412, "band_gap_with_spin_orbit_eV": 0.78, "dimensions_of_bonding": 2, "is_polar": true, "nearest_neighbours_Å": {"Ce–S": 2.85, "Ce–Te": 3.21, "Tl–Te": 3.33}, "neighbours": {"Tl": "3 Te at 3.33 Å [TlTe₃ trigonal pyramid]", "Ce": "3 S at 2.85 Å and 3 Te at 3.21 Å [CeS₃Te₃ octahedron, angles 86 to 101°]", "Te": "3 Ce at 3.21 Å and 3 Tl at 3.33 Å", "S": "3 Ce at 2.85 Å"}, "shortest_distances_of_other_pairs_Å": {"Tl–S": 3.4}, "lowest_mixture_of_other_formulas": [{"formula": "Ce2S3", "space_group": "Pnma", "share_of_atoms": 0.417, "formation_energy_eV_per_atom": -2.417, "structure_is_from": "the Materials Project"}, {"formula": "Tl9CeTe6", "space_group": "I4/m", "share_of_atoms": 0.333, "formation_energy_eV_per_atom": -0.578, "structure_is_from": "the Materials Project"}, {"formula": "TlCeTe2", "space_group": "R-3m", "share_of_atoms": 0.25, "formation_energy_eV_per_atom": -1.244, "structure_is_by_analogy": true}], "energy_above_that_mixture_meV_per_atom": 61}, "notes_on_the_results": {"notes": ["Through its 3 Te, Tl shares edges with 3 Ce, and corners with 6 Tl (Tl–Te–Tl 83°) and 3 Ce. Through its 3 Te and 3 S, Ce shares edges with 3 Tl and 6 Ce, and corners with 3 Tl.", "The strongest bonds, judged by their lengths, form layers, and the shortest contact between those is Tl–S at 3.40 Å.", "The magnetic order is undecided, since the states that were compared may fill their orbitals differently.", "Beside the open 4f shell of trivalent Ce, the gap in r²SCAN+rVV10 usually opens at the 4f levels, and one of this size was typically a third of HSE06's in our tests."]}, "run_times": {"relaxation_and_ground_state": ["The learned potential PET-MAD, first guess at the structure, which DFT may not use (4 atoms): 21 s on 4 vCPUs (Intel Xeon).", "Our DFT code, r²SCAN+rVV10 single point, 9 runs (spin-polarised): from 33 s (4 atoms, 108 k-points, light settings) to 12 min (4 atoms, 288 k-points) on 4 vCPUs (Intel Xeon), summing to 26 min.", "Our DFT code, r²SCAN+rVV10 single point, 2 runs (8 atoms, 128 k-points, spin-polarised, light settings): 86 s to 1.8 min each on 16 vCPUs (Intel Xeon).", "Our DFT code, r²SCAN+rVV10 relaxation, 5 runs (spin-polarised): from 33 s (8 atoms, 169 k-points, 2 steps) to 2.5 min (4 atoms, 147 k-points, 12 steps) on 16 vCPUs (Intel Xeon), summing to 8.7 min.", "Our DFT code, r²SCAN+rVV10 single point (4 atoms, 256 k-points, light settings): 13 s on 4 vCPUs (Intel Xeon).", "Our DFT code, r²SCAN+rVV10 single point with band energies, 2 runs (8 atoms, 169 k-points, spin-polarised): 34 s (bands at 10 k-points) and 98 s (bands at 60 k-points) on 16 vCPUs (Intel Xeon).", "Our DFT code, r²SCAN+rVV10 single point with band energies (8 atoms, 64 k-points, bands at 10 k-points, spin-polarised): 2.2 min on 4 vCPUs (Intel Xeon).", "Our DFT code, r²SCAN+rVV10+SOC single point with band energies (8 atoms, 64 k-points, bands at 10 k-points): 73 s on 16 vCPUs (Intel Xeon).", "Together these used 6.0 vCPU-hours."]}}